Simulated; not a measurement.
{"material": "amorphous SiO₂/largely crystalline HfO₂ with an oxide layer of Ce, at 10.9×10¹⁴ cations/cm²", "family": "thinner and thicker dipole layers between amorphous silica and largely crystalline hafnia", "design": {"dopant": "Ce", "codopant": null, "share": 50, "cations": 12}, "added_cations_1e14_per_cm2": {"Ce": 10.88}, "method": "Learned potentials made this structure. NEP89 quenched the two films, and PET-MAD relaxed them, and then, with every mass set to 25 u, melted the middle of the stack at 5000 K, held it at 3200 K for 4.5 ps, cooled it to 1400 K in 9 ps and then to 100 K, and relaxed it. r²SCAN at 500 eV (PAW, Γ point, dipole correction) then relaxed it for up to 12 steps, towards 0.12 eV/Å. Atoms tagged 0 stayed where the potentials put them, and those tagged 2 moved as one body. The undoped stacks' and crystalline oxides' values were calculated beforehand in the DFT code, with the same PAW files. A threshold shift is the vacuum step of a blank, which is the same stack with a layer of HfO₂, less this stack's. The blank's layer has as many cations as this one. What HSE06 adds to the blank is taken from a blank with eight. No cell was tested for whether bonds still join the silica to the hafnia.", "check_against_measurements": "At this dose the method failed its check. With La, Al and Y, mean shifts from the blank were 0.37 V off, where predicting no shift gives 0.29, though the three came out in the measured order. From the stack with no layer, which wasn't the check's zero, they were 0.20 V off. The measured values were interpolated or scaled from other doses, and the other elements and quantities are unchecked at this one. No measured shift was compared for Ce.", "limits": "There is no silicon channel, gate metal or fixed charge, and the layer was put at the interface by hand. The potentials have no explicit long-range electrostatics. PET-MAD's energies favour large dipoles more than r²SCAN's do, so it probably exaggerates differences between layers. The slab's free faces can set its gap. The melt's height is fixed by an assumed volume for each oxide, which the added thickness mostly repeats.", "note": "This is one small glass. Its step scatters from glass to glass by 0.6 to 1.2 V, depending on the layer, so only the mean of many is a prediction. A state's shares are as the DFT code divides it among the atoms, and another division would give other shares.", "zero_of_the_shifts": "The blank only adds HfO₂ to HfO₂, which should shift nothing, yet its vacuum step lies 0.41 ± 0.05 V from that of the stack with no layer, for an unknown cause. So the zero of these shifts is unsure by about that much, and those from the blank were mostly more negative than the measured ones.", "threshold_shift_of_all_cells_V": {"mean": -0.742, "standard_error": 0.063, "cells": 125, "mean_from_the_stack_with_no_layer": -0.341}, "r2SCAN": {"vacuum_step_hafnia_less_silica_eV": -1.795, "slab_gap_eV": 1.379, "highest_filled_state_shares": {"O": 0.86, "Si": 0.02, "Hf": 0.0, "Ce": 0.12}, "lowest_empty_state_shares": {"O": 0.03, "Si": 0.0, "Hf": 0.0, "Ce": 0.97}, "threshold_shift_V": -0.009, "largest_force_left_eV_per_angstrom": 0.159, "dopants": {"Ce": {"effective_coordination_number": 5.25, "oxygen_bond_angstrom": 2.243, "share_of_its_oxygens_on_Si": 0.5, "share_of_its_oxygens_on_Hf": 0.33}}, "Si_O_Si_bridges": 37, "oxygens_on_one_Si": 22, "O_O_bonds": 0}, "structure_from_the_learned_potentials": {"cell_angstrom": [10.5, 10.5, 31.0], "elements": "O O Si O O O O O O Si Si O Si Si Si O O O Si O O O Si O O O Si Si O O Si O O O Si O Si O O Si O O O O O Si O Si O Si Si O O Si Si Si O O O O O Si O O O O Si Si O O O O Hf Hf O Hf O O Hf O Hf O O Hf Hf O Hf O Hf O O O O O O Hf O O O O O Hf O Hf O O Hf Hf O O Hf O O O O O O O O O Hf O O O O Hf O O Hf Hf Hf O O Hf O Hf Hf O O O O O Hf O Ce Ce Ce O O Ce O O O Ce O O O O Ce O Ce Ce O O Ce O Ce O O O Ce O O O O O O O O Ce", "tags": "100001000111110101000100000111101001000111011101100111001001000100101010111212121111222121222211111122111121212122212122121122121111222222221122111111111111111111111111111111111111", "positions_angstrom": [[5.253, 4.279, 10.133], [2.27, 1.735, 8.343], [4.449, 5.534, 6.145], [8.019, 7.15, 5.153], [8.524, 3.012, 6.377], [0.614, 4.513, 10.4], [5.318, 6.712, 5.405], [0.569, 9.319, 8.593], [6.514, 10.289, 7.643], [3.067, 0.797, 9.456], [3.976, 4.816, 11.096], [5.82, 8.678, 9.686], [9.185, 2.991, 12.784], [4.707, 9.277, 18.33], [6.81, 8.898, 8.461], [8.337, 0.173, 16.72], [5.598, 1.404, 5.78], [8.359, 9.004, 9.111], [6.651, 0.181, 6.045], [6.735, 7.722, 7.351], [9.37, 0.597, 7.796], [10.329, 9.595, 12.086], [8.494, 4.187, 7.49], [1.124, 5.967, 8.268], [9.398, 8.479, 6.844], [2.342, 7.92, 7.122], [1.857, 1.486, 6.755], [9.539, 4.281, 10.072], [4.587, 1.302, 9.692], [1.073, 0.825, 13.511], [6.846, 0.624, 17.145], [7.057, 4.287, 8.19], [3.757, 1.114, 13.412], [2.818, 5.676, 6.051], [5.484, 4.293, 8.535], [0.139, 3.624, 13.141], [4.62, 2.615, 6.278], [8.17, 0.663, 5.608], [8.886, 5.684, 7.074], [8.866, 9.377, 15.899], [9.59, 6.428, 18.42], [4.436, 9.034, 11.952], [1.88, 10.378, 6.523], [4.714, 5.881, 12.037], [8.843, 3.307, 11.206], [1.414, 5.818, 9.851], [4.791, 5.529, 7.741], [10.093, 0.185, 13.263], [6.517, 10.473, 11.566], [1.972, 9.331, 7.757], [1.638, 6.504, 6.802], [6.023, 1.243, 15.872], [3.314, 3.12, 21.277], [0.131, 7.358, 17.567], [9.27, 1.555, 6.473], [6.573, 7.714, 5.731], [6.967, 7.804, 11.838], [0.367, 1.914, 6.196], [4.869, 4.063, 5.546], [3.61, 10.489, 18.323], [4.868, 2.918, 7.879], [9.285, 6.987, 6.191], [3.149, 9.836, 8.749], [6.121, 4.267, 16.903], [9.59, 3.572, 8.518], [6.321, 9.27, 5.258], [5.948, 8.969, 11.306], [9.541, 9.507, 8.1], [2.525, 0.636, 10.98], [3.066, 2.214, 5.958], [2.979, 5.553, 10.08], [0.346, 6.641, 5.8], [4.962, 4.366, 21.724], [8.469, 4.226, 21.788], [10.354, 8.46, 21.636], [3.176, 0.676, 24.31], [6.536, 8.417, 21.91], [8.426, 9.767, 23.831], [4.907, 9.739, 21.668], [6.674, 7.362, 25.844], [10.208, 1.724, 20.532], [8.513, 0.464, 20.27], [10.076, 5.701, 22.168], [6.819, 1.757, 20.426], [10.175, 5.923, 24.321], [3.172, 4.549, 25.795], [8.429, 3.258, 25.418], [4.098, 7.927, 17.683], [4.927, 8.51, 25.415], [8.335, 8.115, 20.19], [1.427, 7.039, 24.029], [4.924, 1.794, 24.024], [4.926, 7.041, 24.026], [3.174, 9.799, 25.778], [4.12, 3.068, 15.093], [8.397, 9.526, 21.678], [1.259, 2.922, 19.766], [1.37, 0.426, 20.143], [5.216, 8.698, 19.804], [4.803, 5.805, 20.171], [10.174, 7.361, 25.844], [3.176, 5.922, 24.321], [3.159, 0.386, 22.215], [1.577, 4.285, 21.618], [4.936, 0.862, 20.397], [0.826, 6.348, 16.542], [6.675, 5.926, 24.318], [3.071, 1.615, 19.817], [10.18, 2.109, 25.838], [8.336, 5.676, 16.171], [8.426, 8.513, 25.416], [0.468, 7.038, 13.398], [8.431, 4.518, 23.838], [1.43, 1.793, 24.019], [1.421, 9.765, 23.831], [8.597, 3.004, 20.056], [6.678, 9.805, 25.787], [6.718, 0.394, 22.129], [4.931, 9.766, 23.832], [10.18, 4.551, 25.795], [1.481, 9.693, 21.749], [3.176, 2.106, 25.844], [6.611, 5.701, 22.138], [5.706, 3.492, 19.927], [4.921, 4.515, 23.839], [4.925, 3.258, 25.419], [9.57, 9.87, 14.55], [6.676, 4.552, 25.789], [4.867, 4.423, 18.419], [6.653, 6.978, 20.434], [10.024, 6.858, 20.419], [3.187, 5.489, 22.237], [8.424, 7.042, 24.027], [10.178, 0.674, 24.311], [6.676, 2.112, 25.84], [1.426, 8.509, 25.416], [6.676, 0.676, 24.312], [3.178, 7.359, 25.847], [10.175, 9.803, 25.786], [8.427, 1.793, 24.024], [3.136, 5.369, 18.057], [3.61, 2.766, 18.228], [1.428, 3.258, 25.417], [1.426, 4.514, 23.836], [9.613, 7.576, 11.633], [2.981, 7.061, 19.502], [6.433, 6.789, 16.18], [9.949, 8.6, 16.811], [8.649, 6.212, 13.058], [6.797, 5.558, 12.246], [9.067, 1.387, 12.939], [6.01, 3.29, 12.662], [8.292, 5.576, 20.292], [5.093, 1.593, 11.659], [10.034, 3.669, 17.33], [6.016, 9.733, 17.488], [8.236, 3.719, 13.883], [6.057, 5.642, 14.456], [3.678, 0.808, 15.897], [6.864, 1.663, 18.349], [1.636, 3.849, 17.215], [2.183, 2.89, 13.705], [3.104, 9.585, 14.861], [0.906, 7.153, 10.593], [10.221, 5.625, 14.601], [10.301, 3.148, 21.955], [2.613, 9.745, 12.788], [3.047, 8.5, 21.265], [0.96, 7.912, 18.893], [6.568, 6.279, 18.371], [8.321, 4.58, 18.064], [8.754, 5.698, 10.298], [6.771, 3.097, 22.049], [1.927, 1.935, 16.012], [7.637, 8.389, 15.541], [1.661, 4.423, 15.091], [1.297, 5.712, 20.247], [10.199, 0.458, 22.193], [3.345, 3.531, 11.843], [6.164, 3.351, 14.847]]}, "structure_after_r2SCAN": {"cell_angstrom": [10.5, 10.5, 31.0], "elements": "O O Si O O O O O O Si Si O Si Si Si O O O Si O O O Si O O O Si Si O O Si O O O Si O Si O O Si O O O O O Si O Si O Si Si O O Si Si Si O O O O O Si O O O O Si Si O O O O Hf Hf O Hf O O Hf O Hf O O Hf Hf O Hf O Hf O O O O O O Hf O O O O O Hf O Hf O O Hf Hf O O Hf O O O O O O O O O Hf O O O O Hf O O Hf Hf Hf O O Hf O Hf Hf O O O O O Hf O Ce Ce Ce O O Ce O O O Ce O O O O Ce O Ce Ce O O Ce O Ce O O O Ce O O O O O O O O Ce", "tags": "100001000111110101000100000111101001000111011101100111001001000100101010111212121111222121222211111122111121212122212122121122121111222222221122111111111111111111111111111111111111", "positions_angstrom": [[5.286, 4.268, 10.13], [2.27, 1.735, 8.343], [4.449, 5.534, 6.145], [8.019, 7.15, 5.153], [8.524, 3.012, 6.377], [0.669, 4.496, 10.375], [5.318, 6.712, 5.405], [0.569, 9.319, 8.593], [6.514, 10.289, 7.643], [3.114, 0.806, 9.43], [4.066, 4.839, 11.128], [5.852, 8.636, 9.702], [9.459, 2.796, 12.769], [5.4, 9.188, 18.266], [6.81, 8.898, 8.461], [8.778, 0.27, 16.477], [5.598, 1.404, 5.78], [8.351, 9.022, 9.099], [6.651, 0.181, 6.045], [6.735, 7.722, 7.351], [9.37, 0.597, 7.796], [10.778, 9.552, 12.139], [8.494, 4.187, 7.49], [1.124, 5.967, 8.268], [9.398, 8.479, 6.844], [2.342, 7.92, 7.122], [1.857, 1.486, 6.755], [9.608, 4.141, 10.107], [4.66, 1.258, 9.616], [1.342, 0.728, 13.737], [7.362, 0.707, 17.133], [7.057, 4.287, 8.19], [4.007, 0.963, 13.366], [2.818, 5.676, 6.051], [5.484, 4.293, 8.535], [0.421, 3.431, 13.1], [4.62, 2.615, 6.278], [8.17, 0.663, 5.608], [8.886, 5.684, 7.074], [9.161, 9.296, 15.92], [10.126, 6.22, 18.324], [4.591, 8.846, 11.969], [1.88, 10.378, 6.523], [4.862, 5.858, 12.067], [9.138, 2.978, 11.174], [1.452, 5.808, 9.839], [4.791, 5.529, 7.741], [10.42, 0.047, 13.366], [6.587, 10.426, 11.583], [1.972, 9.331, 7.757], [1.638, 6.504, 6.802], [6.313, 1.119, 15.952], [3.823, 2.917, 21.216], [0.5, 7.298, 17.455], [9.27, 1.555, 6.473], [6.573, 7.714, 5.731], [7.144, 7.769, 11.817], [0.367, 1.914, 6.196], [4.869, 4.063, 5.546], [4.16, 10.26, 18.241], [4.868, 2.918, 7.879], [9.285, 6.987, 6.191], [3.149, 9.836, 8.749], [6.534, 4.131, 16.826], [9.59, 3.572, 8.518], [6.321, 9.27, 5.258], [6.087, 8.901, 11.31], [9.541, 9.507, 8.1], [2.656, 0.686, 10.99], [3.066, 2.214, 5.958], [3.013, 5.57, 10.161], [0.346, 6.641, 5.8], [5.461, 4.185, 21.664], [9.02, 4.028, 21.718], [10.895, 8.253, 21.52], [3.725, 0.447, 24.234], [7.067, 8.221, 21.826], [8.975, 9.539, 23.755], [5.476, 9.559, 21.584], [7.224, 7.134, 25.768], [10.75, 1.533, 20.484], [9.044, 0.291, 20.187], [10.667, 5.474, 22.06], [7.371, 1.617, 20.349], [10.725, 5.695, 24.245], [3.721, 4.321, 25.719], [8.978, 3.03, 25.342], [5.032, 7.904, 17.345], [5.476, 8.282, 25.339], [8.858, 7.908, 20.12], [1.976, 6.811, 23.953], [5.474, 1.566, 23.948], [5.476, 6.813, 23.95], [3.723, 9.571, 25.702], [4.346, 2.86, 15.091], [8.937, 9.332, 21.581], [1.757, 2.754, 19.661], [1.919, 0.252, 20.093], [5.667, 8.458, 19.736], [5.218, 5.645, 20.112], [10.724, 7.133, 25.768], [3.725, 5.694, 24.245], [3.722, 0.154, 22.115], [2.098, 4.132, 21.542], [5.505, 0.683, 20.289], [1.111, 6.491, 16.23], [7.224, 5.697, 24.242], [3.615, 1.413, 19.778], [10.729, 1.88, 25.762], [8.694, 5.579, 16.152], [8.975, 8.285, 25.34], [0.708, 6.761, 13.26], [8.98, 4.289, 23.762], [1.979, 1.565, 23.943], [1.971, 9.537, 23.755], [9.168, 2.835, 20.018], [7.227, 9.577, 25.711], [7.252, 0.189, 22.038], [5.48, 9.538, 23.756], [10.73, 4.323, 25.72], [2.011, 9.478, 21.675], [3.725, 1.877, 25.768], [7.13, 5.486, 22.051], [6.248, 3.363, 19.892], [5.471, 4.287, 23.763], [5.474, 3.03, 25.344], [9.894, 9.516, 14.498], [7.226, 4.324, 25.713], [5.348, 4.271, 18.385], [7.177, 6.763, 20.372], [10.572, 6.649, 20.313], [3.715, 5.265, 22.19], [8.974, 6.814, 23.951], [10.727, 0.446, 24.235], [7.225, 1.883, 25.764], [1.975, 8.281, 25.34], [7.225, 0.448, 24.237], [3.728, 7.131, 25.771], [10.724, 9.575, 25.71], [8.976, 1.565, 23.949], [3.691, 5.304, 17.863], [4.111, 2.633, 18.246], [1.978, 3.03, 25.341], [1.975, 4.286, 23.76], [9.793, 7.521, 11.853], [3.513, 6.97, 19.282], [6.77, 6.638, 16.154], [10.163, 8.598, 16.981], [8.75, 6.263, 13.29], [6.983, 5.516, 12.24], [9.334, 1.201, 13.072], [6.241, 3.217, 12.609], [8.833, 5.389, 20.226], [5.235, 1.607, 11.556], [10.444, 3.596, 17.189], [6.798, 9.883, 17.89], [8.523, 3.599, 13.826], [6.293, 5.434, 14.438], [3.978, 0.543, 15.837], [7.561, 1.872, 18.214], [2.087, 3.616, 17.266], [2.457, 2.753, 13.725], [3.324, 9.426, 14.816], [0.902, 7.148, 10.536], [10.439, 5.392, 14.626], [10.864, 2.93, 21.91], [2.787, 9.636, 12.691], [3.51, 8.26, 21.113], [1.47, 7.768, 18.722], [7.022, 6.02, 18.372], [8.731, 4.365, 18.025], [8.716, 5.45, 10.534], [7.339, 2.872, 21.98], [2.269, 1.726, 16.278], [7.858, 8.385, 15.669], [1.884, 4.203, 15.165], [1.891, 5.562, 20.128], [10.73, 0.232, 22.114], [3.499, 3.523, 11.882], [6.407, 3.198, 14.787]]}, "run_times": ["melt and quench of 2 cells with the learned potential PET-MAD, 64 runs (180 atoms): 2,544 to 5,465 s each on 4 vCPUs (AMD EPYC, Intel Xeon).", "r²SCAN relaxation, 127 runs (180 atoms): 558 to 12,392 s each on 16 vCPUs (AMD EPYC, Intel Xeon).", "HSE06 single point, 4 runs (180 atoms): 775 to 987 s each on 16 vCPUs (AMD EPYC, Intel Xeon)."]}